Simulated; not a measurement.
{"formula": "Ge7Si9", "space_group": "P1", "property": "spin–orbit splittings at the band edges", "method": {"name": "r²SCAN with spin–orbit coupling", "program": "dft", "known_error": "In our tests on 11 semiconductors with no atom heavier than tellurium, r²SCAN's split-off energies were typically 5% under the measured ones (in Carrier and Wei, arXiv:cond-mat/0403409), while its gaps are usually too narrow, and its spin splittings have had only one test against measurement (Sakano et al., arXiv:1205.3005)."}, "notes": ["The bands, and so the gap, were made self-consistent with spin–orbit coupling, with no atom moved.", "Coordinates of k are in the reciprocal axes of the conventional cell."], "values": {"r²SCAN_gap_without_the_coupling_eV": 0.73, "r²SCAN_gap_with_the_coupling_eV": 0.68, "valence_top_at": "Γ", "conduction_bottom_at": "near k = (0, 0.17, 0.17)", "valence_split_off_energy_eV": 0.16, "valence_spin_splitting_meV": 0, "valence_spin_splitting_coefficient_α_eV_Å": "under 0.05", "conduction_spin_splitting_meV": 1}, "structure": {"cell": {"a": 7.83, "b": 9.585, "c": 9.587, "alpha": 109.47, "beta": 90, "gamma": 90.01}, "sites": [["Ge", "1a", 0, 0, 0], ["Ge", "1a", 0, 0.4953, 0.4963], ["Ge", "1a", 0.2442, 0.8694, 0.6216], ["Ge", "1a", 0.2469, 0.622, 0.8729], ["Ge", "1a", 0.2491, 0.123, 0.6189], ["Ge", "1a", 0.4948, 0.2485, 0.9973], ["Ge", "1a", 0.4947, 0.739, 0.4906], ["Ge", "1a", 0.7432, 0.1229, 0.6226], ["Ge", "1a", 0.7436, 0.37, 0.3686], ["Ge", "1a", 0.7436, 0.8731, 0.8743], ["Ge", "1a", 0.7452, 0.1146, 0.3655], ["Ge", "1a", 0.7452, 0.618, 0.8718], ["Ge", "1a", 0.7479, 0.8673, 0.6185], ["Ge", "1a", 0.9973, 0.2507, 0.7508], ["Si", "1a", 0.0002, 0.9923, 0.2475], ["Si", "1a", 0.2445, 0.3745, 0.1251], ["Si", "1a", 0.2456, 0.6203, 0.1237], ["Si", "1a", 0.2468, 0.1185, 0.3669], ["Si", "1a", 0.2484, 0.3664, 0.3689], ["Si", "1a", 0.2484, 0.8731, 0.8729], ["Si", "1a", 0.4918, 0.991, 0.2424], ["Si", "1a", 0.4925, 0.4902, 0.4957], ["Si", "1a", 0.4924, 0.9968, 0.9976], ["Si", "1a", 0.495, 0.2493, 0.7468], ["Si", "1a", 0.4951, 0.4937, 0.7437], ["Si", "1a", 0.495, 0.7433, 0.2414], ["Si", "1a", 0.7465, 0.6215, 0.1236], ["Si", "1a", 0.7477, 0.3743, 0.1206], ["Si", "1a", 0.9972, 0.2521, 0.0023], ["Si", "1a", 0.997, 0.4986, 0.7472], ["Si", "1a", 0.9974, 0.7444, 0.4921], ["Si", "1a", 0.9972, 0.7447, 0.2454]], "relaxed_in": "r²SCAN", "starting_structure": "a calculated one from the Open Quantum Materials Database"}, "ground_state": {"method": "r²SCAN", "program": "dft", "energy_above_hull_meV_per_atom": 9, "magnetic_order": "none"}, "notes_on_the_results": {"notes": ["Without the coupling, the valence edge at Γ has three levels within 17 meV. With it, the second pair of levels there lies 11 meV lower than the first, and the third 166 meV lower. That fits one threefold level which the crystal field has split, with a split-off energy of 161 meV, though the levels' orbitals weren't examined.", "Without the coupling, the conduction edge isn't a threefold level that lies clear of the other bands, so it gets no split-off energy.", "Spins at the valence edge: the band's two branches lie within 1 meV of each other. Near Γ they have no splitting that is linear in k, or one with a coefficient under 0.05 eV Å. The fit gives about 0.014, which is too small to be resolved here.", "Spins at the conduction edge: the band's two branches lie within 1 meV of each other. The edge lies 0.189 Å⁻¹ from Γ, where time reversal makes them meet, and 44 meV lower than the band there. That is more than the splitting, so the edge has been moved by something else, and no linear coefficient describes it.", "The remaining notes are on the crystal's structure and ground state.", "At its size, the gap in r²SCAN is typically 20 to 40% too narrow, by our tests, and can be under half the real one."]}, "run_times": {"this_property": ["r²SCAN+SOC single point with band energies (32 atoms, 24 k-points, with a search for the band edges over many further k-points): 3.9 min on 16 vCPUs (AMD EPYC)."]}}